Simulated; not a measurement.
{"material": "amorphous Al₅₂Si₃₄Mg₁₄ oxide", "family": "silicate glasses and oxynitrides", "design": {"base": "Al", "second": "Si", "second_percent": 34, "third": "Mg", "third_percent": 14, "fourth": null, "fourth_percent": 0, "nitrogen": 0}, "nominal_atomic_percent": {"Al": 20.0, "Mg": 5.38, "O": 61.54, "Si": 13.08}, "method": "One cell of this glass, which learned potentials quenched from the melt and DFT then relaxed. One cell's values scatter about the glass's. Springs kept the hot anions from pairing. So fast a quench leaves more disorder than a real glass has, and the composition may really crystallise or unmix. VASP then calculated the cells in r²SCAN+rVV10 at one k-point, without spin. A cell counts as relaxed if no force is over 0.15 eV/Å. A learned potential proposes how the ions follow a strain or a field, and directions in which it slides are pinned. That can leave one cell's modulus a fifth too high. The moduli are Voigt's averages, an upper bound. Neighbours are counted within 1.32 times the cation's usual distance to its three nearest anions, and their means are over the cations. The mean bond length averages each kind of bond's median. The formation energy is from the elements' crystals and molecules, whose runs had their own cutoff and k-meshes, with no correction. The electrons' responses are plain r²SCAN's. The spectrum is of independent electrons on a finer mesh, with the empty bands raised by HSE06's shift. Tauc's line is fitted where α is 30,000 to 200,000 per cm, and no gap is given where it ends well below the cells' lowest transitions. The index is at 633 nm, from ε∞ in a finite field, with that spectrum's dispersion.", "check_against_measurements": {"summary": "Against measurements on dense films and bulk glasses of oxides and oxynitrides, this method's mean error, and its root-mean-square error in a change, were: density 1% low and 5% (45 cases); Young's modulus 18% low and 21% (29 cases); index 1% high and 3% (34 cases); dielectric constant κ 3% low and 37% (76 cases); Tauc gap 13% low and 23% (31 cases, and 1 with no value). Over amorphous materials of all sorts, they were 1% high and 2% for 50 bond lengths, and 1% high and 13% for 53 coordination numbers. No formation energy or thermal conductivity was compared.", "properties": {"density": {"bar": "met", "least_change_taken_as_resolved": "12%"}, "Young's modulus": {"bar": "missed, with an error in a change of 21% (23% among films), against a bar of 11% and 64% for predicting no change", "least_change_taken_as_resolved": "26%"}, "refractive index": {"bar": "missed, with an error in a change of 4.1% among films, against a bar of 3.5% and 19% for predicting no change", "least_change_taken_as_resolved": "7%"}, "dielectric constant κ": {"bar": "missed, with an error in a change of 37% (45% among films), against a bar of 15% and 90% for predicting no change", "least_change_taken_as_resolved": "45%"}, "Tauc gap": {"bar": "missed, with an error in a change of 23%, against a bar of 9% and 39% for predicting no change", "least_change_taken_as_resolved": "26%"}, "mean bond length": {"bar": "missed, with an error in a change of 2.7% among films, against a bar of 2% and 22% for predicting no change", "least_change_taken_as_resolved": "4%"}, "mean coordination number": {"bar": "missed, with an error in a change of 13% (15% among films), against a bar of 10% and 69% for predicting no change", "least_change_taken_as_resolved": "17%"}}}, "atoms_in_the_cell": {"Al": 20, "Mg": 5, "O": 61, "Si": 13}, "density_g_per_cm3": 2.931, "youngs_modulus_gpa": 115.919, "mean_coordination": 4.526, "mean_bond_length_angstrom": 1.802, "formation_energy_ev_per_atom": -3.088, "bulk_modulus_gpa": 84.702, "shear_modulus_gpa": 45.569, "failures": [], "structure_from_the_learned_potential": {"cubic_cell_side_angstrom": 10.442, "positions_angstrom": {"Al": [[6.294, 3.649, 7.147], [9.448, 5.38, 6.735], [4.985, 3.102, 9.437], [5.615, 8.601, 1.194], [7.317, 4.11, 0.083], [7.045, 8.168, 3.577], [7.517, 0.762, 1.962], [6.747, 10.381, 9.413], [9.804, 10.426, 10.258], [2.585, 4.691, 9.201], [7.23, 3.369, 2.891], [6.678, 9.117, 6.618], [5.23, 5.402, 4.59], [4.012, 5.636, 7.356], [4.179, 3.659, 1.564], [9.962, 3.549, 8.816], [1.684, 2.326, 10.39], [8.455, 2.313, 5.8], [9.608, 2.552, 1.024], [1.867, 2.274, 2.887]], "Mg": [[1.824, 3.902, 5.925], [5.021, 2.28, 4.169], [2.414, 9.635, 1.792], [5.802, 7.032, 9.198], [0.265, 1.121, 7.208]], "O": [[4.064, 0.879, 5.475], [0.119, 4.822, 5.562], [5.737, 4.095, 3.574], [0.92, 2.85, 1.51], [7.844, 2.539, 1.354], [7.46, 5.892, 9.698], [1.448, 7.97, 8.228], [9.517, 2.807, 7.255], [9.348, 1.03, 2.345], [8.741, 3.351, 4.243], [4.053, 7.323, 7.819], [3.315, 9.121, 3.98], [3.581, 2.414, 2.651], [3.607, 5.214, 1.988], [2.497, 0.761, 0.124], [4.727, 7.11, 0.45], [5.24, 1.036, 9.81], [5.343, 7.795, 2.874], [2.314, 6.063, 10.268], [0.262, 9.608, 1.173], [1.468, 0.531, 2.97], [7.12, 10.304, 7.741], [5.279, 9.059, 5.619], [6.603, 6.616, 4.751], [10.076, 5.226, 2.928], [8.341, 7.295, 2.813], [10.216, 8.967, 6.43], [7.777, 9.112, 5.117], [2.796, 7.593, 2.117], [3.303, 3.233, 10.372], [6.636, 1.664, 3.233], [5.295, 5.025, 6.346], [6.693, 7.452, 7.301], [4.243, 9.763, 1.124], [6.271, 8.814, 9.997], [9.115, 3.85, 10.29], [2.391, 5.053, 7.397], [3.568, 9.55, 8.967], [8.078, 0.266, 0.11], [3.797, 6.446, 4.506], [10.355, 1.645, 10.086], [1.006, 3.149, 4.127], [1.229, 3.512, 9.14], [4.463, 4.904, 8.908], [1.996, 1.942, 6.87], [10.03, 9.364, 3.829], [5.653, 3.654, 0.643], [3.61, 3.286, 5.347], [4.563, 2.545, 7.676], [2.772, 9.307, 6.526], [6.913, 9.514, 2.271], [8.899, 6.857, 6.036], [6.761, 2.466, 5.966], [6.703, 3.374, 8.865], [10.381, 10.103, 8.621], [7.693, 4.901, 6.721], [9.374, 0.783, 5.634], [9.308, 7.789, 8.845], [7.728, 4.896, 1.873], [9.824, 5.369, 8.444], [9.599, 6.431, 0.644]], "Si": [[3.812, 7.639, 3.441], [3.932, 0.115, 10.178], [3.349, 6.433, 0.982], [0.007, 10.335, 2.619], [9.329, 9.633, 5.256], [10.18, 4.165, 4.118], [9.019, 6.341, 9.582], [8.901, 6.019, 2.073], [3.86, 9.708, 5.413], [3.55, 2.129, 6.477], [10.424, 8.605, 7.997], [7.343, 6.455, 6.2], [2.96, 8.491, 7.923]]}}, "structure_relaxed_by_dft": {"cubic_cell_side_angstrom": 10.429, "positions_angstrom": {"Al": [[6.292, 3.643, 7.14], [9.435, 5.386, 6.724], [4.985, 3.097, 9.43], [5.612, 8.59, 1.193], [7.315, 4.101, 0.086], [7.029, 8.157, 3.57], [7.507, 0.756, 1.952], [6.744, 10.377, 9.397], [9.793, 10.415, 10.245], [2.59, 4.678, 9.185], [7.219, 3.366, 2.881], [6.669, 9.107, 6.613], [5.214, 5.392, 4.58], [4.015, 5.636, 7.343], [4.184, 3.648, 1.57], [9.954, 3.534, 8.804], [1.681, 2.327, 10.379], [8.436, 2.297, 5.789], [9.597, 2.554, 1.028], [1.876, 2.266, 2.89]], "Mg": [[1.827, 3.908, 5.915], [5.031, 2.275, 4.173], [2.409, 9.62, 1.794], [5.797, 7.023, 9.192], [0.266, 1.113, 7.19]], "O": [[4.049, 0.885, 5.459], [0.117, 4.819, 5.559], [5.73, 4.091, 3.562], [0.921, 2.845, 1.516], [7.835, 2.539, 1.345], [7.446, 5.881, 9.691], [1.445, 7.966, 8.244], [9.501, 2.793, 7.242], [9.337, 1.029, 2.341], [8.732, 3.341, 4.239], [4.045, 7.319, 7.814], [3.298, 9.116, 3.972], [3.588, 2.401, 2.651], [3.602, 5.202, 1.993], [2.493, 0.767, 0.131], [4.723, 7.098, 0.455], [5.242, 1.044, 9.806], [5.325, 7.794, 2.876], [2.306, 6.046, 10.255], [0.268, 9.597, 1.166], [1.468, 0.53, 2.973], [7.125, 10.301, 7.725], [5.261, 9.05, 5.631], [6.587, 6.603, 4.733], [10.073, 5.221, 2.928], [8.333, 7.294, 2.811], [10.202, 8.948, 6.422], [7.756, 9.096, 5.103], [2.783, 7.582, 2.11], [3.303, 3.234, 10.364], [6.63, 1.657, 3.224], [5.305, 5.028, 6.339], [6.68, 7.443, 7.294], [4.236, 9.747, 1.123], [6.253, 8.813, 9.978], [9.114, 3.853, 10.277], [2.397, 5.049, 7.385], [3.566, 9.561, 8.943], [8.069, 0.263, 0.113], [3.78, 6.438, 4.51], [10.34, 1.65, 10.075], [1.015, 3.142, 4.128], [1.235, 3.503, 9.12], [4.467, 4.896, 8.892], [1.986, 1.939, 6.848], [10.026, 9.337, 3.822], [5.652, 3.651, 0.648], [3.615, 3.295, 5.341], [4.555, 2.537, 7.673], [2.748, 9.299, 6.515], [6.905, 9.498, 2.263], [8.877, 6.854, 6.02], [6.74, 2.461, 5.95], [6.704, 3.364, 8.855], [10.366, 10.095, 8.609], [7.688, 4.89, 6.718], [9.357, 0.773, 5.617], [9.282, 7.781, 8.832], [7.725, 4.891, 1.873], [9.815, 5.36, 8.431], [9.595, 6.427, 0.643]], "Si": [[3.793, 7.629, 3.44], [3.931, 0.123, 10.168], [3.341, 6.419, 0.981], [0.007, 10.318, 2.618], [9.312, 9.606, 5.244], [10.173, 4.156, 4.116], [9.007, 6.327, 9.568], [8.897, 6.018, 2.073], [3.843, 9.701, 5.405], [3.544, 2.132, 6.469], [10.406, 8.593, 7.992], [7.319, 6.44, 6.188], [2.952, 8.487, 7.914]]}}, "run_times": ["melt and quench on the learned potential PET-MAD-S 1.6 (with VASP's single points, to correct its pressure), 6 runs (99 to 101 atoms): 5,189 to 6,535 s each on 4 vCPUs (AMD EPYC).", "r²SCAN+rVV10 relaxation in VASP, 6 runs (99 to 101 atoms): 257 to 438 s each on 16 vCPUs (AMD EPYC).", "r²SCAN response to a field in VASP, 4 runs (99 to 101 atoms): 826 to 1,181 s each on 16 vCPUs (AMD EPYC).", "r²SCAN+rVV10 force constants in VASP, 4 runs (99 to 101 atoms): 347 to 643 s each on 16 vCPUs (AMD EPYC, Intel Xeon).", "r²SCAN+rVV10 elastic constants in VASP, 6 runs (99 to 101 atoms): 704 to 1,426 s each on 16 vCPUs (AMD EPYC, Intel Xeon).", "HSE06 levels in VASP, 4 runs (99 to 101 atoms): 85 to 158 s each on 16 vCPUs (AMD EPYC, Intel Xeon).", "r²SCAN optical spectrum in VASP, 4 runs (99 to 101 atoms): 387 to 608 s each on 16 vCPUs (AMD EPYC, Intel Xeon)."]}